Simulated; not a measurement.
{"formula": "TiCr3Ni12", "space_group": "P4/mmm", "property": "Bader charges", "method": {"name": "r²SCAN, with Bader's analysis of the density", "program": "our DFT code", "known_error": "In our tests on over 100 crystals, our DFT code's and VASP's mean charges of an element differed by 0.01 e in the median, and by about 0.3 e at most, in perchlorates, where our DFT code's match a calculation with all the electrons."}, "notes": ["Sites are numbered by element in the order of the structure's list, and are given only where an element's atoms differ by 0.05 e or more.", "A Bader charge is not an oxidation state: in a salt it's usually smaller, and in an alloy it also counts how the atoms share the space.", "Our own script averages the atoms' charges, and gives any maximum of the density on a bond between two like atoms of a non-metal or metalloid to those atoms.", "Electrons between the atoms, as in an electride, count as an atom's unless the density has a maximum there.", "The remaining notes are on the crystal's structure and ground state.", "r²SCAN puts the magnetic metals Cr, Fe and Co too low in energy beside many of their compounds, so one that has been made can seem unstable, most of all where that element is among its competing phases.", "r²SCAN can give a metal moments that are too large, or that the real one lacks, and can choose the wrong order."], "caution": "The crystal's structure or ground state is in some doubt; see the notes after the results.", "values": {"mean_charges_e": {"Ti": 1.45, "Cr": 0.84, "Ni": -0.33}, "charges_of_unlike_sites_e": {"Ni1": -0.47, "Ni2": -0.28, "Ni3": -0.29, "Ni4": -0.38, "Ni5": -0.28}, "mean_basin_volumes_Å3": {"Ti": 8.7, "Cr": 9.7, "Ni": 11.6}}, "structure": {"cell": {"a": 3.54, "c": 14.161}, "sites": [["Ti", "1a", 0, 0, 0], ["Cr", "1b", 0, 0, 0.5], ["Cr", "2g", 0, 0, 0.2528], ["Ni", "1c", 0.5, 0.5, 0], ["Ni", "1d", 0.5, 0.5, 0.5], ["Ni", "2h", 0.5, 0.5, 0.2509], ["Ni", "4i", 0, 0.5, 0.1267], ["Ni", "4i", 0, 0.5, 0.3754]], "relaxed_in": "r²SCAN", "starting_structure": "a calculated one from the Alexandria database"}, "ground_state": {"method": "r²SCAN", "program": "our DFT code", "energy_above_hull_meV_per_atom": 26, "magnetic_order": "ferromagnetic", "kind_of_order_is_decided_in_this_method": false}, "notes_on_the_results": {"notes": ["The remaining notes are on the crystal's structure and ground state.", "The magnetic order is undecided, since the lowest states are too close to rank with confidence."]}, "run_times": {"this_property": ["Our DFT code, r²SCAN single point with Bader charges (16 atoms, 1,352 k-points, spin-polarised): 1.9 min on 16 vCPUs (AMD EPYC)."]}}